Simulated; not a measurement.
{"formula": "Sn(NH2)2F2", "space_group": "C2/m", "property": "Seebeck coefficient against doping and temperature", "of": {"carriers": "electrons"}, "method": {"name": "Boltzmann equation at a constant relaxation time, on HSE06's bands with spin–orbit coupling, as our own script fitted them to its levels and r²SCAN's", "program": "The DFT code and BoltzTraP2 26.3.1", "known_error": "In our only tests with gaps over 1 eV in r²SCAN, on three oxides and TiCoSb, whose gaps reach 2.2 eV, it fell short of all 14 measured coefficients, typically by a third."}, "notes": ["BoltzTraP2 interpolated the bands from 610 k-points that symmetry leaves distinct, and misses further points near the edges by about 1 meV.", "Each mass is that of one parabolic band with as many electrons and the same conductivity or Seebeck coefficient.", "The values without an axis are for grains of all orientations side by side. In so low a symmetry the axes are the conductivity's principal ones, which are found anew at each doping and temperature.", "While one sign of carrier conducts, the coefficient depends on how the relaxation time changes with energy, and not on its length. The second set of values has scattering in proportion to the density of states, which in doped crystals missed measurements by more, nearly always falling short, and sometimes had the wrong sign.", "The highest power factor is sought among the dopings of 10¹⁷ to 10²¹ per cm³ that give the coefficient the carriers' own sign, and leave the Fermi level within 0.5 eV of the gap.", "Doping only moves the Fermi level in the static crystal's bands, which is crude at 10²¹ per cm³. Phonon drag and polarons are left out, and whether the crystal can be so doped or so heated isn't calculated.", "The remaining notes are on the crystal's structure and ground state.", "The gap in r²SCAN+rVV10 is typically 20 to 30% too narrow, by our tests."], "caution": "Some of these results are doubtful; see the notes after them.", "values": {"net_doping_per_cm3": [1e+18, 1e+19, 1e+20, 1e+21], "seebeck_coefficient_microvolt_per_K": {"300 K": [-385, -196, -60, null], "600 K": [-475, -280, -111, null], "900 K": [-528, -332, -151, null]}, "seebeck_coefficient_with_scattering_by_density_of_states_microvolt_per_K": {"300 K": [-336, -155, -38, null], "600 K": [-427, -234, -76, null], "900 K": [-479, -283, -109, null]}, "seebeck_coefficient_by_axis_microvolt_per_K": {"best conducting": {"300 K": [-385, -196, -60, null], "600 K": [-475, -280, -111, null], "900 K": [-528, -332, -151, null]}, "second": {"300 K": [-385, -196, -59, null], "600 K": [-475, -280, -110, null], "900 K": [-528, -331, -150, null]}, "third": {"300 K": [-385, -196, -60, null], "600 K": [-475, -280, -111, null], "900 K": [-528, -332, -151, null]}}, "conductivity_over_relaxation_time_1e18_per_ohm_m_s": {"300 K": [0.067, 0.67, 6.4, null], "600 K": [0.066, 0.65, 6.3, null], "900 K": [0.064, 0.64, 6.2, null]}, "conductivity_over_relaxation_time_by_axis_1e18_per_ohm_m_s": {"best conducting": {"300 K": [0.095, 0.95, 9.1, null], "600 K": [0.093, 0.92, 8.9, null], "900 K": [0.09, 0.9, 8.8, null]}, "second": {"300 K": [0.058, 0.58, 5.6, null], "600 K": [0.057, 0.57, 5.5, null], "900 K": [0.056, 0.55, 5.4, null]}, "third": {"300 K": [0.048, 0.48, 4.6, null], "600 K": [0.047, 0.47, 4.5, null], "900 K": [0.046, 0.46, 4.5, null]}}, "fermi_level_above_the_conduction_band_bottom_eV": {"300 K": [-0.05, 0.02, 0.17, null], "600 K": [-0.15, -0.03, 0.16, null], "900 K": [-0.28, -0.1, 0.14, null]}, "conductivity_mass_in_electron_masses": {"300 K": [0.42, 0.42, 0.44, null], "600 K": [0.43, 0.43, 0.45, null], "900 K": [0.44, 0.44, 0.45, null]}, "seebeck_mass_in_electron_masses": {"300 K": [0.43, 0.43, 0.44, null], "600 K": [0.43, 0.43, 0.44, null], "900 K": [0.44, 0.44, 0.44, null]}, "highest_power_factor_over_relaxation_time_1e10_W_per_m_K2_s": {"300 K": 2.8, "600 K": 7.9, "900 K": 14}, "doping_at_that_power_factor_per_cm3": {"300 K": 3e+19, "600 K": 7e+19, "900 K": 1e+20}, "seebeck_coefficient_at_that_power_factor_microvolt_per_K": {"300 K": -130, "600 K": -132, "900 K": -136}, "gap_of_these_bands_eV": 4.73}, "structure": {"cell": {"a": 10.676, "b": 3.265, "c": 4.974, "beta": 107.35}, "sites": [["Sn", "2a", 0, 0, 0], ["N", "4i", 0.3891, 0, 0.7629], ["H", "4i", 0.294, 0, 0.7696], ["H", "4i", 0.3872, 0, 0.5567], ["F", "4i", 0.1195, 0, 0.7548]], "relaxed_in": "r²SCAN+rVV10", "starting_structure": "a measured one, of the deuterated compound, from the Crystallography Open Database"}, "ground_state": {"method": "r²SCAN+rVV10", "program": "dft", "energy_above_hull_meV_per_atom": 0, "magnetic_order": "none"}, "notes_on_the_results": {"notes": ["The bands are r²SCAN's, corrected by a fit to HSE06's own levels at 73 k-points. Near the edges the fit misses a point that is left out of it by about 1 meV, on average.", "The bands have a gap of 4.73 eV, against a gap of 3.80 eV in r²SCAN with spin–orbit coupling.", "Within 0.3 eV of their bottom, the conduction bands have minima at Γ (one valley).", "A null Seebeck coefficient at one doping is where the Fermi level would lie over 0.5 eV beyond the gap, which wasn't calculated."]}, "run_times": {"this_property": ["r²SCAN single point, 2 runs (9 atoms): 5 s (120 k-points) and 7 s (450 k-points) on 4 vCPUs (AMD EPYC).", "r²SCAN single point with band energies, 4 runs (9 atoms, 120 k-points): from 4 s (bands at 21 k-points) to 9 s (bands at 217 k-points) on 4 vCPUs (AMD EPYC), summing to 22 s.", "r²SCAN+SOC single point with band energies, 5 runs (9 atoms, 120 k-points): from 5 s (bands at 7 k-points) to 18 s (bands at 268 k-points) on 16 vCPUs (Intel Xeon), summing to 64 s.", "Gaussian-process model of a hybrid's correction to the bands, 3 runs: 1 to 2 s each on 4 vCPUs (AMD EPYC), summing to 4 s.", "HSE06+SOC single point with band energies, 2 runs (9 atoms, 72 k-points, light settings): 37 s (bands at 20 k-points) and 39 s (bands at 28 k-points) on 16 vCPUs (Intel Xeon).", "BoltzTraP2, band interpolation and Boltzmann transport (9 atoms, 2 bands, 610 irreducible k-points): 9 s on 4 vCPUs (AMD EPYC).", "BoltzTraP2, band interpolation and search for valleys (9 atoms, 2 bands, 610 irreducible k-points): 9 s on 4 vCPUs (AMD EPYC).", "Together these used 41 vCPU-minutes."]}}